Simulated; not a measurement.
{"property": "hyperfine couplings of a paramagnetic defect, as ESR and ENDOR would see them", "host": "monoclinic ZrO₂", "formula": "ZrO2", "defect": "Ga on a site of Zr next to N on a site of O", "symbol": "Ga_Zr–N_O", "charge": 1, "spin_S": "1/2", "lies_on": "site 2 of O's 2 kinds (3 Zr at a mean 2.09 Å in the crystal)", "method": "Every coupling is calculated by DFT, and not measured, in the plane-wave PAW program VASP 6.6.1 (a patched build), with the tensors as in Szász, Hornos, Marsman and Gali (Phys. Rev. B 88, 075202). Each is under its method's name: the screened hybrid HSE06; DD-PBE0, an unscreened hybrid with a share of 1/ε∞ = 0.206 of exact exchange (with ε∞ from r²SCAN in our DFT code); the meta-GGA r²SCAN; or the GGA PBEsol. With less exact exchange a trapped carrier tends to spread further. The cell has 144 sites, on r²SCAN's lattice from our DFT code, with the Γ point alone, a cutoff of 405 eV and the PAW files Ga_d_GW, N, O and Zr_sv_GW. The starting structure and the spin came from an earlier search over sites, shapes and spins, in r²SCAN and HSE06 in our DFT code. HSE06 relaxed it at that spin, aiming at forces under 0.05 eV/Å. Each method was then made self-consistent at that one structure and spin, from HSE06's orbitals. The contact term includes VASP's perturbative term for the core's polarisation at N and O, which VASP finds with a GGA's potential in every method. It leaves out the frozen core's polarisation at Ga and Zr. The calculation is scalar-relativistic, with no spin–orbit coupling, and so has no g shift and no orbital term. It has no vibrations either. Nuclear spins, moments and abundances are from EasySpin's table, after Stone (IAEA INDC(NDS)-0658 and 0650).", "lab_check": "For nuclei other than transition-metal guests' own, the method passed its check against 73 measured couplings of 45 centres: HSE06's median error in a coupling's size was 7%, with 65 within 30%. DD-PBE0's was 7%, r²SCAN's 10% and PBEsol's 19%. HSE06's median error in 16 measured quadrupole couplings' sizes was 8%, and 58 of 71 centres had the point group of their source's model. Signs weren't checked, and many of the measured values were read from abstracts or from others' tables. Another 8 measured centres have no finished calculation.", "known_error": "In tests in HSE06 on a few centres, the largest coupling of the atom with the most spin changed by up to 7% in a cell twice as large (5 centres, in SiC, AlN, Si₃N₄ and HfO₂), by up to 3% with a higher cutoff and finer grids (9 centres), and by under 1% when relaxed further (10). In the first two of those tests, weaker couplings changed by up to 11% and 6%. All of those were at the Γ point. For five more centres in smaller cells of InGaZnO₄, In₂O₃ and ZnO, three of them at a mean-value point, the higher cutoff and finer grids changed none by over 4%. In narrower gaps the spin reaches further, and the errors are larger: for Se⁺ in Si, in PBEsol, 512 sites on a mesh changed the nearest Si's coupling by about 20%, and a weaker one by over a factor of two. Each PAW file was tested on a few small radicals or free ions, against all-electron X2C in PySCF in the same functional, with the coupling's operator by our own code. Each isotope below has VASP's error in a for the worst test with s-like spin, and for the worst with pure p or d spin, whose a comes from polarisation alone, where there was such a test. Those errors are percentages of the all-electron HSE06 value, and a positive one lies on the side away from zero. With p or d spin, much of r²SCAN's and PBEsol's difference from HSE06 in a is this error in the core's treatment, so b and the atoms' spins compare the functionals more fairly. The field gradients weren't tested in that way. Quadrupole couplings of B, Zn, Ga, Ge and In may be somewhat off. Searching 61 defects again, with three times the random moves, found a lower state at 7 of their 183 stable charges (4%).", "definitions": "Couplings are for H = S·A·I, with the state's whole spin S, and include the sign of the isotope's magnetic moment. The isotropic part a is the contact term. The axial part b is half of the dipolar principal value of largest size, so an axial tensor has a + 2b along its axis and a − b across it. At g = 2, 28.0 MHz splits a line by 1 mT. Vzz is the electric field gradient's principal value of largest size, and η is |Vxx − Vyy|/|Vzz|. In the methods other than HSE06, b and Vzz are from the principal values whose axes lie nearest to HSE06's. An atom's spin is the net spin, in electrons, of all the space that is nearer to it than to any other atom, so a vacancy's is shared among its neighbours. The parts by angular momentum are those within its PAW sphere, which misses much of a diffuse orbital and can take in some of a neighbour's. Places are in Å from the defect's middle. They and the axes are in the Cartesian frame of the primitive cell below. A small v is a vacancy.", "notes": ["In the search this charge was never the lowest, at any Fermi level in the gap, so it would be seen only out of equilibrium, as after light or irradiation.", "A small a of Zr is rough, and wasn't used in finding the point group. The couplings were calculated with VASP's fine grid doubled. "], "structure_in_HSE06": {"in_words": "One Ga lies 0.50 Å from a 7-fold site of Zr, with 4 O at 1.85 to 2.17 Å and 1 N at 1.93 Å. One N lies between the sites, with 1 O at 1.38 Å, 1 Ga at 1.93 Å and 2 Zr at 2.23 to 2.95 Å. A 3-fold site of O is empty, 2.45 Å from the Ga and 1.17 Å from the N. Those two atoms are 1.93 Å apart.", "atoms_as_element_x_y_z_spin": ["Ga 0.40 1.12 -0.76 0.00", "N 0.32 -0.33 0.51 0.78", "O 1.48 -0.41 1.25 0.15", "O -1.29 1.87 -0.78 0.00", "O 1.55 2.30 -1.71 0.00", "O -0.30 0.06 -2.29 0.00", "O 1.19 2.22 0.94 0.01", "Zr -0.01 -1.56 2.34 -0.01", "Zr -2.63 -1.98 -0.07 0.00", "O 2.15 -0.44 -1.51 0.02", "O -1.70 -2.52 1.76 0.00", "O -1.23 -3.26 -0.79 0.00", "O -1.18 0.00 2.90 0.02", "O 1.12 -3.01 0.96 0.01", "O -3.11 -0.43 -1.43 0.00", "Zr 2.72 -1.92 -0.11 0.00", "O -3.52 -0.36 1.18 0.00"]}, "spin_on_all_atoms_by_element": {"HSE06": {"Ga": 0.0, "N": 0.79, "O": 0.22, "Zr": 0.0}, "DD-PBE0": {"Ga": 0.0, "N": 0.78, "O": 0.22, "Zr": 0.0}, "r²SCAN": {"Ga": -0.01, "N": 0.77, "O": 0.23, "Zr": 0.0}, "PBEsol": {"Ga": 0.0, "N": 0.71, "O": 0.28, "Zr": 0.01}}, "isotopes": {"⁶⁹Ga": {"I": "3/2", "γ/2π_MHz/T": 10.248, "Q_barn": 0.171, "natural_abundance_percent": 60.108, "tests_on_radicals": {"with s-like spin": {"all_electron_a_in_HSE06_MHz": 1783, "VASP's_error_percent": {"HSE06": -1, "r²SCAN": -3, "PBEsol": 0}}, "with pure p spin": {"all_electron_a_in_HSE06_MHz": -310, "VASP's_error_percent": {"HSE06": 22, "r²SCAN": 31, "PBEsol": 5}}, "VASP's_error_in_b_in_HSE06_percent": -2}}, "¹⁴N": {"I": "1", "γ/2π_MHz/T": 3.078, "Q_barn": 0.02044, "natural_abundance_percent": 99.632, "tests_on_radicals": {"with s-like spin": {"all_electron_a_in_HSE06_MHz": 127, "VASP's_error_percent": {"HSE06": 2, "r²SCAN": 13, "PBEsol": 5}}, "with pure p spin": {"all_electron_a_in_HSE06_MHz": 26.2, "VASP's_error_percent": {"HSE06": 6, "r²SCAN": 67, "PBEsol": 22}}, "VASP's_error_in_b_in_HSE06_percent": 3}}, "¹⁷O": {"I": "5/2", "γ/2π_MHz/T": -5.774, "Q_barn": -0.0256, "natural_abundance_percent": 0.038, "tests_on_radicals": {"with s-like spin": {"all_electron_a_in_HSE06_MHz": -275, "VASP's_error_percent": {"HSE06": 3, "r²SCAN": 15, "PBEsol": 6}}, "with pure p spin": {"all_electron_a_in_HSE06_MHz": -58.8, "VASP's_error_percent": {"HSE06": 5, "r²SCAN": 69, "PBEsol": 19}}, "VASP's_error_in_b_in_HSE06_percent": 2}}, "⁹¹Zr": {"I": "5/2", "γ/2π_MHz/T": -3.975, "Q_barn": -0.176, "natural_abundance_percent": 11.22, "tests_on_radicals": {"with pure d spin": {"all_electron_a_in_HSE06_MHz": 241, "VASP's_error_percent": {"HSE06": 16, "r²SCAN": 58}}, "with s-like spin": {"all_electron_a_in_HSE06_MHz": -255, "VASP's_error_percent": {"HSE06": -12, "r²SCAN": -9, "PBEsol": -10}}, "VASP's_error_in_b_in_HSE06_percent": 0}}}, "about_the_shells": "No symmetry was imposed on the runs. The approximate point group has those of the crystal's operations that keep the nearby atoms within 0.07 Å (0.2 Å in a flexible network, if its bonds match), and the main spins and their couplings within 15%, in HSE06 or on a mesh if one was run. Spins and tensors are averaged over it, since the supercell and its k-point often have less symmetry than the defect. Where they split like nuclei by more than that, the group found is too low. A shell is the nuclei of one element that lie about as far from the defect's middle and whose principal values match within about 5% of the largest, by symmetry or by chance. Its values are their mean, and its place, neighbours and axis are those of one of them. Only the defect's own atoms, those with the most spin and the most strongly coupled are given, and none that lies nearly as close to the defect's image in the next cell. The values are for one frozen structure, whose spin can be gathered on fewer atoms than ESR finds. A real centre that hops or tunnels between like distortions shows their average, and one on another of the host's sites may differ.", "approximate_point_group": "C1", "shells": [{"nucleus": "⁶⁹Ga", "count": 1, "role": "the defect's own", "place_Å": "0.40 1.12 -0.76", "from_the_nearest_atom_with_the_most_spin_Å": 1.93, "neighbours": "4 O at 1.85 to 2.17 Å and 1 N at 1.93 Å", "spin_on_each_atom": {"HSE06": -0.004, "DD-PBE0": -0.003, "r²SCAN": -0.005, "PBEsol": -0.002}, "spin_in_its_sphere_in_HSE06": {"s": -0.006, "p": -0.007, "d": 0.004}, "isotropic_a_MHz": {"HSE06": -114, "DD-PBE0": -111, "r²SCAN": -124, "PBEsol": -107}, "axial_b_MHz": {"HSE06": 2.33, "DD-PBE0": 2.27, "r²SCAN": 2.41, "PBEsol": 2.1}, "principal_values_in_HSE06_MHz": [-118, -115, -110], "axis_of_b_in_HSE06": "-0.41 0.33 0.85", "quadrupole_coupling_eQVzz/h_MHz": {"HSE06": -25.3, "DD-PBE0": -25.1, "r²SCAN": -24.9, "PBEsol": -24.1}, "η_in_HSE06": 0.75}, {"nucleus": "¹⁴N", "count": 1, "role": "the defect's own and the one with the most spin in HSE06", "place_Å": "0.32 -0.33 0.51", "neighbours": "1 O at 1.38 Å, 1 Ga at 1.93 Å and 2 Zr at 2.23 to 2.95 Å", "spin_on_each_atom": {"HSE06": 0.785, "DD-PBE0": 0.776, "r²SCAN": 0.771, "PBEsol": 0.713}, "spin_in_its_sphere_in_HSE06": {"s": 0.022, "p": 0.533}, "isotropic_a_MHz": {"HSE06": 34.5, "DD-PBE0": 32.0, "r²SCAN": 59.3, "PBEsol": 22.3}, "core's_part_of_a_in_HSE06_MHz": -41.4, "axial_b_MHz": {"HSE06": 41.1, "DD-PBE0": 40.7, "r²SCAN": 41.3, "PBEsol": 36.8}, "principal_values_in_HSE06_MHz": [117, -8.05, -5.09], "axis_of_b_in_HSE06": "-0.36 0.67 0.65", "quadrupole_coupling_eQVzz/h_MHz": {"HSE06": -5.69, "DD-PBE0": -5.63, "r²SCAN": -5.66, "PBEsol": -5.06}, "η_in_HSE06": 0.72}, {"nucleus": "¹⁷O", "count": 1, "place_Å": "1.48 -0.41 1.25", "from_the_nearest_atom_with_the_most_spin_Å": 1.38, "neighbours": "1 N at 1.38 Å and 3 Zr at 2.18 to 2.38 Å", "spin_on_each_atom": {"HSE06": 0.145, "DD-PBE0": 0.148, "r²SCAN": 0.146, "PBEsol": 0.161}, "spin_in_its_sphere_in_HSE06": {"s": 0.002, "p": 0.11}, "isotropic_a_MHz": {"HSE06": -14.7, "DD-PBE0": -13.2, "r²SCAN": -25.7, "PBEsol": -5.87}, "core's_part_of_a_in_HSE06_MHz": 20.6, "axial_b_MHz": {"HSE06": -27.2, "DD-PBE0": -27.4, "r²SCAN": -26.4, "PBEsol": -27.8}, "principal_values_in_HSE06_MHz": [-69.1, 14.6, 10.4], "axis_of_b_in_HSE06": "-0.38 0.65 0.66", "quadrupole_coupling_eQVzz/h_MHz": {"HSE06": -10.8, "DD-PBE0": -10.8, "r²SCAN": -10.9, "PBEsol": -10.0}, "η_in_HSE06": 0.45}, {"nucleus": "¹⁷O", "count": 1, "place_Å": "2.15 -0.44 -1.51", "from_the_nearest_atom_with_the_most_spin_Å": 2.73, "neighbours": "3 Zr at 2.11 to 2.22 Å", "spin_on_each_atom": {"HSE06": 0.02, "DD-PBE0": 0.021, "r²SCAN": 0.023, "PBEsol": 0.029}, "spin_in_its_sphere_in_HSE06": {"s": 0.001, "p": 0.017}, "isotropic_a_MHz": {"HSE06": -5.49, "DD-PBE0": -5.34, "r²SCAN": -6.7, "PBEsol": -4.79}, "core's_part_of_a_in_HSE06_MHz": 2.8, "axial_b_MHz": {"HSE06": -3.73, "DD-PBE0": -3.85, "r²SCAN": -4.34, "PBEsol": -4.85}, "principal_values_in_HSE06_MHz": [-13.0, -1.92, -1.61], "axis_of_b_in_HSE06": "0.79 0.13 -0.60", "quadrupole_coupling_eQVzz/h_MHz": {"HSE06": -0.47, "DD-PBE0": -0.43, "r²SCAN": -0.3, "PBEsol": -0.24}, "η_in_HSE06": 0.71}, {"nucleus": "¹⁷O", "count": 1, "place_Å": "-1.18 0.00 2.90", "from_the_nearest_atom_with_the_most_spin_Å": 2.84, "neighbours": "3 Zr at 2.03 to 2.19 Å", "spin_on_each_atom": {"HSE06": 0.018, "DD-PBE0": 0.019, "r²SCAN": 0.021, "PBEsol": 0.026}, "spin_in_its_sphere_in_HSE06": {"s": 0.001, "p": 0.015}, "isotropic_a_MHz": {"HSE06": -6.38, "DD-PBE0": -6.25, "r²SCAN": -7.86, "PBEsol": -5.93}, "core's_part_of_a_in_HSE06_MHz": 2.48, "axial_b_MHz": {"HSE06": -3.24, "DD-PBE0": -3.33, "r²SCAN": -3.79, "PBEsol": -4.13}, "principal_values_in_HSE06_MHz": [-12.9, -3.2, -3.08], "axis_of_b_in_HSE06": "-0.43 -0.21 0.88", "quadrupole_coupling_eQVzz/h_MHz": {"HSE06": 0.83, "DD-PBE0": 0.78, "r²SCAN": 0.66, "PBEsol": 0.59}, "η_in_HSE06": 0.72}, {"nucleus": "⁹¹Zr", "count": 1, "place_Å": "2.29 1.25 2.62", "from_the_nearest_atom_with_the_most_spin_Å": 3.29, "neighbours": "7 O at 2.02 to 2.37 Å", "spin_on_each_atom": {"HSE06": 0.009, "DD-PBE0": 0.009, "r²SCAN": 0.009, "PBEsol": 0.011}, "spin_in_its_sphere_in_HSE06": {"s": 0.002, "p": 0.001, "d": 0.005}, "isotropic_a_MHz": {"HSE06": -8.72, "DD-PBE0": -8.74, "r²SCAN": -8.35, "PBEsol": -8.84}, "axial_b_MHz": {"HSE06": -2.01, "DD-PBE0": -2.07, "r²SCAN": -2.0, "PBEsol": -2.4}, "principal_values_in_HSE06_MHz": [-12.7, -6.93, -6.5], "axis_of_b_in_HSE06": "0.46 0.68 0.57", "quadrupole_coupling_eQVzz/h_MHz": {"HSE06": 38.6, "DD-PBE0": 38.5, "r²SCAN": 37.7, "PBEsol": 37.7}, "η_in_HSE06": 0.41}, {"nucleus": "⁹¹Zr", "count": 1, "place_Å": "-0.01 -1.56 2.34", "from_the_nearest_atom_with_the_most_spin_Å": 2.23, "neighbours": "6 O at 2.03 to 2.30 Å and 1 N at 2.23 Å", "spin_on_each_atom": {"HSE06": -0.011, "DD-PBE0": -0.01, "r²SCAN": -0.012, "PBEsol": -0.009}, "spin_in_its_sphere_in_HSE06": {"s": -0.002, "p": -0.001, "d": -0.009}, "isotropic_a_MHz": {"HSE06": 7.68, "DD-PBE0": 6.91, "r²SCAN": 7.99, "PBEsol": 6.49}, "axial_b_MHz": {"HSE06": 0.5, "DD-PBE0": 0.48, "r²SCAN": 0.5, "PBEsol": 0.44}, "principal_values_in_HSE06_MHz": [8.67, 7.36, 6.99], "axis_of_b_in_HSE06": "0.55 0.01 0.84", "quadrupole_coupling_eQVzz/h_MHz": {"HSE06": -53.2, "DD-PBE0": -53.0, "r²SCAN": -51.9, "PBEsol": -52.0}, "η_in_HSE06": 0.39}, {"nucleus": "⁹¹Zr", "count": 1, "place_Å": "2.72 -1.92 -0.11", "from_the_nearest_atom_with_the_most_spin_Å": 2.95, "neighbours": "7 O at 2.01 to 2.38 Å and 1 N at 2.95 Å", "spin_on_each_atom": {"HSE06": 0.005, "DD-PBE0": 0.005, "r²SCAN": 0.005, "PBEsol": 0.008}, "spin_in_its_sphere_in_HSE06": {"s": 0.001, "p": 0.001, "d": 0.002}, "isotropic_a_MHz": {"HSE06": -4.46, "DD-PBE0": -4.74, "r²SCAN": -4.66, "PBEsol": -6.52}, "axial_b_MHz": {"HSE06": -1.7, "DD-PBE0": -1.78, "r²SCAN": -1.82, "PBEsol": -2.33}, "principal_values_in_HSE06_MHz": [-7.86, -2.87, -2.67], "axis_of_b_in_HSE06": "-0.17 0.71 0.68", "quadrupole_coupling_eQVzz/h_MHz": {"HSE06": -38.8, "DD-PBE0": -38.8, "r²SCAN": -38.1, "PBEsol": -38.7}, "η_in_HSE06": 0.33}], "agreement_between_methods": {"about": "Each is against HSE06. The overlap is 1 − Σ|s − s′|/Σ(|s| + |s′|) over all atoms, and is 1 where their spins are the same. The counts and the mean are over the shells above that have a principal value of 5 MHz or more in HSE06, and the mean is of the changes' sizes, in the principal value whose axis lies nearest to that of HSE06's largest. DD-PBE0 has nearly HSE06's share of exact exchange in this host, so their agreement is little test.", "DD-PBE0": {"overlap_of_the_atoms'_spins": 0.99, "shells_with_the_same_sign_of_a": "8 of 8", "same_strongest_shell": true, "mean_change_in_the_largest_principal_value_percent": 3}, "r²SCAN": {"overlap_of_the_atoms'_spins": 0.98, "shells_with_the_same_sign_of_a": "8 of 8", "same_strongest_shell": false, "mean_change_in_the_largest_principal_value_percent": 12}, "PBEsol": {"overlap_of_the_atoms'_spins": 0.93, "shells_with_the_same_sign_of_a": "8 of 8", "same_strongest_shell": true, "mean_change_in_the_largest_principal_value_percent": 15}}, "host_crystal": {"space_group": "P2_1/c", "primitive_cell_Å": ["5.1534 0.0000 -0.0098", "0.0000 5.2249 0.0000", "-0.8617 0.0000 5.2606"], "supercell_matrix": [[-1, -2, -1], [1, -2, 1], [-2, 1, 1]], "nearest_image_Å": 12.5}, "run_times": ["a rough start in PBEsol or PBEsol+U, an HSE06 relaxation, and the couplings in HSE06 and then in the three other methods, in VASP (144 atoms): 13,823 s on 16 vCPUs (AMD EPYC)."]}